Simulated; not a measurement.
{"formula": "Ti3AgN", "space_group": "Pm-3m", "property": "optical response and colour of a metal", "method": {"name": "r²SCAN", "program": "dft", "known_error": "In our tests on 21 metals, its reflectance near 633 nm missed the measured one by 4 percentage points in the median, but by 19 to 28 in copper, TiN and AuAl₂, and in an earlier test by 38 in VN."}, "notes": ["The spectrum is that of independent particles, without local fields or spin–orbit coupling. The free electrons' damping isn't calculated, but taken as 0.1 eV. The transitions between bands are smeared by 0.1 eV, and their lifetimes, which would smooth peaks and dips, are left out.", "A reflectance is a flat surface's at normal incidence, and the colour is that of its mirror reflection in daylight. They and ε are means over polarisations. The film is free-standing and has that mean ε, and the sunlight is AM1.5G. The sphere is far smaller than the wavelength, and a value for a range is a mean over photon energy. The dip is the lowest clear local minimum from 390 to 750 nm, and its place is only rough.", "The lowest plasmon is taken as the first energy at which ε₁ rises through zero with an ε₂ under 2, or under 5 if that zero is sharp. The strongest peak of energy loss can lie far higher. Over 8 eV ε₁ often grazes zero, so the plasmon can be many eV wide, and another zero could have counted. Its energy hasn't been tested against measurement."], "caution": "Some of these results are doubtful; see the notes after them.", "values": {"unscreened_plasma_energy_of_free_electrons_eV": 2.48, "polarisation_of_plasmon_and_onset": "in the direction in which the crystal conducts best", "lowest_plasmon_eV": 13.5, "interband_onset_eV": null, "reflectance_percent": {"450 nm": 46, "550 nm": 55, "633 nm": 53, "650 nm": 52}, "permittivity_at_633_nm": {"ε1": 5.2, "ε2": 23}, "dip_in_reflectance": {"wavelength_nm": 450, "reflectance_percent": 45}, "interband_ε2": {"0.5 eV": 36, "0.75 eV": 24, "1 eV": 27, "1.25 eV": 24, "1.5 eV": 34, "2 eV": 23, "3 eV": 15, "5 eV": 4.8}, "colour_CIELAB": {"L*": 79, "a*": -5, "b*": 6, "C*": 8}, "sunlight_absorbed_by_an_opaque_piece_percent": 46, "daylight_through_a_10_nm_film_percent": 20, "width_of_hyperbolic_range_eV": null, "absorption_of_a_small_sphere_in_water_um2_per_um3": {"400 to 700 nm": 15, "700 to 1350 nm": 4.0}, "mean_interband_ε2_from_800_to_2500_nm": 28}, "structure": {"cell": {"a": 4.134}, "sites": [["Ti", "3c", 0, 0.5, 0.5], ["Ag", "1a", 0, 0, 0], ["N", "1b", 0.5, 0.5, 0.5]], "relaxed_in": "r²SCAN", "starting_structure": "a calculated one, made by putting other elements into a structure from the Materials Project or the Crystallography Open Database and relaxing it with the learned potential PET-OMat"}, "ground_state": {"method": "r²SCAN", "program": "dft", "energy_above_hull_meV_per_atom": 30, "magnetic_order": "antiferromagnetic"}, "notes_on_the_results": {"notes": ["The free electrons' plasma energy is 2.48 eV (2.7 at 37° from a, 2.7 at 39° from b and 2.0 at 55° from c). The plasmon is given for light polarised in the direction in which the crystal conducts best. That polarisation's ε₁ first rises through zero at 0.43 eV, but with an ε₂ of 38 that is too damped to count as a plasmon. The lowest zero that is sharp, or has little loss, is the plasmon at 13.50 eV.", "Up to 8 eV, the mean ε₂ of the transitions between bands has local peaks of 37 at 0.5 eV, 34 at 1.5 eV and 13 at 5.8 eV. For light polarised in the direction in which the crystal conducts best, the ε₂ of the transitions between bands is already over 1 at 0.3 eV, the lowest energy that is looked at, so no onset is given. A clear window, in which it stays under 1 just above the plasmon, is looked for only where the plasmon lies under 5 eV.", "Between 0.5 and 5 eV, a small sphere of it in water absorbs with its most prominent peak at 4.28 eV, where its cross-section for each volume is 56 μm² per μm³ and ε is −0.20 + 6.1i for the polarisation that absorbs most. The sphere's plasmon needs ε₁ near −3.5 and a small ε₂.", "From 0.3 eV, the lowest energy that is looked at, to 0.42 eV, ε₁ is negative for one polarisation and positive for another. But to count as hyperbolic it has to be larger in size than ε₂ in both, and no such range is 0.05 eV wide. Within that stretch it comes nearest at 0.32 eV, where ε is −24 + 47i at 45° from c and 22 + 44i at 55° from a.", "r²SCAN puts the filled d bands of Ag too high, so any transitions from them begin too low, in a true metal by some tenths of an eV. These are the figures of the magnetic order that is given, and can change much with that order. The plasma energy and colour can be far off if the moments are false. Its magnetic order, with its orbitals, has less symmetry than the structure, and so adds to any difference between polarisations. Domains, or warmth, would average that part out.", "The order of its spins splits polarisations that the structure makes alike, so its contrast between polarisations and any hyperbolic range may owe something to that order, and aren't given as values.", "The remaining notes are on the crystal's structure and ground state.", "Only some starts reach its moments, and DFT often gives such a metal moments that the real one lacks, so this one's may not be real."]}, "run_times": {"this_property": ["r²SCAN single point with independent-particle optics (10 atoms, 9×9×9 k-mesh, 136 bands, k·p interpolation between the k-points, spin-polarised): 56 s on 16 vCPUs (AMD EPYC)."]}}